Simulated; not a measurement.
{"formula": "ReP2O7", "space_group": "P2_1", "property": "band gap", "method": {"name": "HSE06, without phonons or spin–orbit coupling", "program": "dft", "known_error": "In our one test on a magnet of a 4d or 5d metal HSE06's gap was about 2 eV wider than the measured one, and in 44 magnetic insulators of 3d metals it missed by 0.7 eV on average."}, "notes": ["Whether the gap is direct is judged in the zone of the magnetic cell, which is twice as large as the crystal's primitive cell and folds its bands.", "Excitations within a partly filled d shell can absorb light far below this gap.", "Spin–orbit coupling, which is left out, may change this gap.", "The remaining notes are on the crystal's structure and ground state.", "The magnetic orders were compared without spin–orbit coupling, which is strong on Re, and can change which is lowest.", "r²SCAN can choose the wrong magnetic order, or give one to a crystal that really has none."], "caution": "The crystal's structure or ground state is in some doubt; see the notes after the results.", "structure": {"cell": {"a": 4.882, "b": 8.102, "c": 7.049, "beta": 106.92}, "sites": [["Re", "2a", 0.2175, 0, 0.2286], ["P", "2a", 0.2265, 0.7351, 0.6072], ["P", "2a", 0.3943, 0.3137, 0.0069], ["O", "2a", 0.0384, 0.1896, 0.3331], ["O", "2a", 0.14, 0.8384, 0.4216], ["O", "2a", 0.165, 0.4452, 0.9596], ["O", "2a", 0.2775, 0.1401, 0.0109], ["O", "2a", 0.406, 0.5838, 0.5936], ["O", "2a", 0.4176, 0.8564, 0.7726], ["O", "2a", 0.4132, 0.8162, 0.1279]], "relaxed_in": "r²SCAN", "starting_structure": "a guess, made by putting other elements into another crystal's structure, and relaxing or resizing it with learned potentials"}, "values": {"band_gap_eV": 3.39, "gap_type": "indirect", "least_direct_gap_eV": 3.45, "band_gap_with_spin_orbit_eV": null}, "ground_state": {"method": "r²SCAN", "program": "dft", "energy_above_hull_meV_per_atom": 0, "band_gap_eV": 2.08, "band_gap_with_spin_orbit_eV": 1.85, "magnetic_order": "antiferromagnetic"}, "notes_on_the_results": {"notes": ["HSE06 with spin–orbit coupling isn't set up here for magnets. The change that the coupling makes in r²SCAN would leave a gap of 3.16 eV, but what it does to this partly filled shell there needn't hold in HSE06.", "The remaining notes are on the crystal's structure and ground state.", "The ground state's band edges weren't searched for again with spin–orbit coupling, so its gap with that may be too wide."]}, "run_times": {"this_property": ["HSE06 single point with band energies (40 atoms, 20 k-points, bands at 6 k-points, spin-polarised): 1.8 min on 32 vCPUs (Intel Xeon)."]}}